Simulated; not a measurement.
{"formula": "Ag5(PO4)Se", "space_group": "P4/nmm", "property": "point defect", "of": {"defect": "interstitial H"}, "method": {"name": "DD-RSH-CAM supercell at one k-point, with the atoms held where r²SCAN left them after a search in PBEsol, and corrected for its size", "program": "VASP 6.6.1, with our DFT code for the band gap and the permittivities, and pydefect 0.10.1 for the correction", "known_error": "Hydrogen's levels were 0.13 eV from measured ones on average in eight semiconductors."}, "notes": ["Charges from +1 to −1 were calculated, in a supercell of 66 atoms whose images lie 9.7 Å apart. There, at one mean-value k-point, away from Γ, VASP relaxed twelve defect structures with PBEsol, and then, with r²SCAN, the best at each charge that the defect held. A relaxation stops, often at its first step in the second functional, once it is predicted to gain under 4 meV more in the first or 8 meV in the second, and that gain is counted. One that runs out of steps may have up to 50 meV left. The size correction (after Kumagai and Oba) uses a static permittivity of 10.4 to 15.1 by axis.", "VASP then ran DD-RSH-CAM on four of the defect's structures and on the perfect cell, with the atoms held. Those are the states that were stable in r²SCAN or might become so, and the hybrid hasn't tested any other charge. The valence-band top is the perfect cell's highest level, moved by r²SCAN's step from its k-point to the true top, and the gap of 1.9 eV is DD-RSH-CAM's by our DFT code. DD-RSH-CAM's share of exact exchange falls from 100% at short range to 16% at long range, which is the inverse of the crystal's electronic permittivity, and is half way between at 0.4 Å.", "Only its likeliest places were calculated, so a lower one may have been missed. Only the nearest neighbours are listed, so longer bonds may be left out.", "The remaining notes are on the crystal's structure and ground state.", "r²SCAN puts Cu's and Ag's filled d levels too high, so such a compound's gap is typically 0.8 to 1.5 eV too narrow, and can close."], "caution": "Some of these results are doubtful; see the notes after them.", "structure": {"origin_choice": 2, "cell": {"a": 6.872, "c": 7.29}, "sites": [["Ag", "2c", 0.25, 0.25, 0.0308], ["Ag", "8j", 0.032, 0.032, 0.3053], ["P", "2a", 0.75, 0.25, 0], ["O", "8i", 0.25, 0.5656, 0.8775], ["Se", "2c", 0.25, 0.25, 0.5082]], "relaxed_in": "r²SCAN", "starting_structure": "a calculated one from the Materials Project"}, "values": {"host_band_gap_eV": 1.86, "stable_charges": [1, 0], "transition_levels": [{"charges": "+1/0", "above_valence_band_eV": 1.83, "below_conduction_band_eV": 0.02, "kind": "shallow donor"}]}, "ground_state": {"method": "r²SCAN", "program": "our DFT code", "energy_above_hull_meV_per_atom": 0, "magnetic_order": "none"}, "notes_on_the_results": {"notes": ["As the Fermi level rises through the gap, the defect's charge goes from +1 to 0. (+1/0) is shallow: no deeper state of its electron was found, and a hydrogen-like model with a calculated band mass of 0.29 free-electron masses binds it by roughly 0.023 eV. No negative state was found to be stable in the gap (though the crossing (+1/−1) lies only 0.43 eV inside the conduction band).", "Counting from the valence-band top, the study from r²SCAN's energies, in HSE06's gap of 1.4 eV, has (+1/0) shallow, about 0.023 eV from the conduction-band bottom by a hydrogen-like model.", "At a charge of +1, it has 1 O at 0.98 Å.", "These further numbers aren't settled. Another state at a charge of 0 isn't counted, since some of the charge is in a band. If it is counted, then by DD-RSH-CAM's own states, at +1, 0 and −1, (+1/0) lies 0.29 eV inside the conduction band. The energy of so spread an electron depends on the cell. At its one k-point, the perfect crystal's lowest empty level lies 0.72 eV above the conduction-band bottom, and the electron gains up to 0.29 eV by exchange with itself.", "A shallow level's depth isn't the hybrid's own, since the model takes its mass and permittivity from the study in r²SCAN. In our tests on nine oxides of Zn, Cd or main-group metals, DD-RSH-CAM's gap was always wider than the measured one, by 0.7 eV on average. So this gap may be too wide, and levels may lie nearer one edge or both than is given."]}, "run_times": {"this_property": ["Our DFT code, r²SCAN DFPT permittivity and Born charges with their ground state (22 atoms, 5×5×5 k-mesh, 8×8×8 k-mesh for the density and further k-points of its own for the field's response): 5.5 min on 16 vCPUs (Intel Xeon).", "Our DFT code, RPA@r²SCAN dielectric matrix at one q-point with its ground state (22 atoms, 2 k-points, 1,436 empty bands, 150 eV screening cutoff): 49 s on 16 vCPUs (Intel Xeon).", "Our DFT code, DD-RSH-CAM single point (22 atoms, 54 k-points): 3.3 min on 16 vCPUs (AMD EPYC).", "Our DFT code, DD-RSH-CAM's screened stand-in single point with band energies (22 atoms, 54 k-points, bands at 1 k-point): 3.7 min on 16 vCPUs (Intel Xeon).", "Our DFT code, r²SCAN single point (22 atoms, 36 k-points): 24 s on 4 vCPUs (Intel Xeon).", "Our DFT code, HSE06 single point with band energies (22 atoms, 54 k-points, bands at 1 k-point): 3.4 min on 16 vCPUs (Intel Xeon).", "Our DFT code, r²SCAN single point with band energies (22 atoms, 54 k-points, bands at 4 k-points): 37 s on 4 vCPUs (Intel Xeon).", "Our DFT code, r²SCAN DFPT Γ-point phonons, permittivity and Born charges with their ground state (22 atoms, 5×5×5 k-mesh, 8×8×8 k-mesh for the density and further k-points of its own for the field's response): 18 s on one H100 GPU.", "pydefect, finite-size charge corrections, 14 runs: 2 to 3 s each on 4 vCPUs, summing to 30 s.", "Its runs, timed or not, include those on the perfect crystal, and the semilocal search for the defect's structures."]}}